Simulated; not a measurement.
{"formula": "MgBi2", "space_group": "Cmcm", "property": "orbital make-up of the electronic states", "method": {"name": "r²SCAN+rVV10, with Löwdin's projections of the states", "program": "our DFT code", "known_error": "In our tests on 61 crystals, our DFT code and VASP agreed within 0.05 eV on a centre and 1 point on a share nine times in ten, but another choice of orbitals often changes a share by 10 to 60% of itself, and typically moves a centre by 0.1 eV, or by 0.3 for an early metal's d and 0.7 for a metal's p."}, "notes": ["Our DFT code projects the states on free atoms' orbitals, made orthogonal by Löwdin's method, and our own script averages over energy, so counts and shares are approximate.", "A shell's centre is the mean energy of the middle 80% of its filled states, over all its element's atoms, and its marks are the means around their 10% and 90% points. Its count includes its share of the bonds, so a formally empty shell has one too.", "Energies are from the Fermi level, and states are counted down to −17 eV. A shell may have gaps between its marks, so its centre is a mean and needn't be a level. Weight in a distant band can pull a mark far out, and the centre too.", "Densities of states are of both spins, and are converged to about 5%, except beside narrow peaks and in dips. Those at the Fermi level are averaged over about 0.1 eV, so beside a steep edge they take in its tail.", "The rest of the states lies in shells that aren't named, such as most elements' outer s, or in no orbital, as between the atoms. Most metals' empty p shells aren't projected on, so their neighbours' counts and shares take in part of that weight.", "These states are calculated without spin–orbit coupling, which would split Bi 6p."], "caution": "The crystal's structure or ground state is in some doubt; see the notes after the results.", "structure": {"cell": {"a": 3.447, "b": 17.556, "c": 5.54}, "sites": [["Mg", "4c", 0, 0.0612, 0.25], ["Bi", "4c", 0, 0.4143, 0.25], ["Bi", "4c", 0, 0.7078, 0.25]], "relaxed_in": "r²SCAN+rVV10", "starting_structure": "a calculated one from the Materials Project"}, "values": {"filled_shells": {"Bi 6s": {"electrons_per_atom": 1.9, "centre_eV": -11.1, "lower_mark_eV": -12.5, "upper_mark_eV": -6.5}, "Bi 6p": {"electrons_per_atom": 3.6, "centre_eV": -2.89, "lower_mark_eV": -6.1, "upper_mark_eV": -0.7}}, "states_at_the_fermi_level_per_eV_per_atom": 0.46, "mean_states_per_eV_per_atom_in_ranges_from_the_fermi_level": {"−1.5 to 0 eV": 0.44, "−0.3 to 0 eV": 0.41, "0 to 0.3 eV": 0.53, "0 to 1.5 eV": 0.54}, "shares_at_the_fermi_level_percent": {"Bi 6p": 81, "Bi 6s": 3, "the rest": 16}, "states_at_the_fermi_level_per_eV_per_atom_of_its_element": {"Bi 6s": 0.02, "Bi 6p": 0.56}}, "ground_state": {"method": "r²SCAN+rVV10", "program": "our DFT code", "energy_above_hull_meV_per_atom": 137, "magnetic_order": "none"}, "notes_on_the_results": {"notes": ["Within 1.5 eV of the Fermi level the density of states, per eV and atom and averaged over about 0.1 eV, is highest (0.68) at the upper end of that range. Within 1.5 eV of the Fermi level it is lowest (0.33) at −0.60 eV.", "The remaining notes are on the crystal's structure and ground state.", "The crystal's relaxation moved far from the starting structure.", "Another structure of this formula, one from the Materials Project in space group C2/m, lies 26 meV per atom below the crystal."]}, "run_times": {"this_property": ["Our DFT code, r²SCAN+rVV10 single point with density of states (6 atoms, 847 k-points, 4,332-point k-mesh for the density of states): 22 s on 16 vCPUs (AMD EPYC)."]}}